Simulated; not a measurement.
{"formula": "AlAsO4", "space_group": "I-4", "property": "Pockels effect", "method": {"name": "r²SCAN perturbation theory for χ⁽²⁾, the Raman tensors, the Born charges and the vibrations at Γ, in a clamped cell at 0 K and at low optical frequency", "program": "The DFT code, with our own scripts for combining those by Veithen, Gonze and Ghosez's formula", "known_error": "In our tests on ten bulk crystals with gaps over 1.5 eV in r²SCAN, a main entry was typically 16% from the measured one and 0.6 to 1.3 times it, but three or four times off against films of AlN and GaN, and other entries were rougher."}, "notes": ["r is in Voigt's notation, with x, y and z along a, b and c. Symmetry gives the entries that aren't listed, and all change sign in the inverted crystal.", "Each largest value is over all polarisations of the light and directions of the field. The field's sense, which isn't given, is the one that makes r positive, and its parts' signs follow that.", "A field E changes the refractive index n by −n³rE/2.", "The remaining notes are on the crystal's structure and ground state.", "A real form can lie above another if it is made at high pressure or temperature. DFT can also misrank two forms, as r²SCAN puts rutile above anatase, and hcp Co above bcc.", "The gap in r²SCAN is typically 20 to 30% too narrow, by our tests."], "caution": "The crystal's structure or ground state is in some doubt; see the notes after the results.", "values": {"largest_r_pm_per_V": 1.6, "largest_n3r_pm_per_V": 5.56, "largest_n3r_over_the_permittivity_along_the_field_pm_per_V": 1.37, "of_the_largest_r": {"light_polarised": "at θ = 59° from z and φ = 27° from x", "field": "at θ = 46° from z and φ = 26° from x", "electrons_part_pm_per_V": 0.92, "ions_part_pm_per_V": 0.68, "clamped_permittivity_along_the_field": 4.11, "vibrations_that_give_most": [{"frequency_cm-1": 337, "part_pm_per_V": 0.57, "kinetic_energy": "76% on O and 15% on As"}, {"frequency_cm-1": 359, "part_pm_per_V": 0.3, "kinetic_energy": "47% on O, 27% on Al and 25% on As"}, {"frequency_cm-1": 141, "part_pm_per_V": 0.3, "kinetic_energy": "97% on O"}]}, "of_the_largest_n3r_over_the_permittivity": {"light_polarised": "at θ = 54° from z and φ = 26° from x", "field": "at θ = 58° from z and φ = 27° from x", "refractive_index": 1.515, "r_pm_per_V": 1.58, "electrons_part_pm_per_V": 0.92, "ions_part_pm_per_V": 0.66, "clamped_permittivity_along_the_field": 4.02, "vibrations_that_give_most": [{"frequency_cm-1": 337, "part_pm_per_V": 0.39, "kinetic_energy": "76% on O and 15% on As"}, {"frequency_cm-1": 359, "part_pm_per_V": 0.38, "kinetic_energy": "47% on O, 27% on Al and 25% on As"}]}, "r_pm_per_V": {"r63": -1.21, "r41": -1.06, "r13": -0.87, "r51": -0.78}, "electrons_parts_pm_per_V": {"r63": -0.78, "r41": -0.77, "r13": -0.29, "r51": -0.29}, "ions_parts_pm_per_V": {"r63": -0.43, "r41": -0.28, "r13": -0.58, "r51": -0.49}, "refractive_indices_for_light_polarised": {"across c": 1.513, "along c": 1.52}}, "measured": ["Measured on AlAsO4 (alarsite, P3121): refractive index 1.596 (at 589 nm, in the basal plane).", "Measured on AlAsO4 (alloy, P42/mnm): refractive index 1.95 (at 589 nm, along c)."], "structure": {"cell": {"a": 5.088, "c": 7.556}, "sites": [["Al", "2a", 0, 0, 0], ["As", "2c", 0, 0.5, 0.25], ["O", "8g", 0.1268, 0.2587, 0.126]], "relaxed_in": "r²SCAN", "starting_structure": "a calculated one from the Materials Project"}, "ground_state": {"method": "r²SCAN", "program": "dft", "energy_above_hull_meV_per_atom": 13, "magnetic_order": "none"}, "notes_on_the_results": {"notes": ["The electrons' response keeps r²SCAN's own gap, which is about 5.4 eV on its k-mesh, though a mesh can miss the band edges. The cell is clamped, as above its acoustic resonances, so the part that a piezoelectric strain adds is left out.", "The product n³r is largest for about the same light and field as r.", "The remaining notes are on the crystal's structure and ground state.", "The crystal lies 13 meV per atom above another structure of this formula, a measured one (COD 9008401) in space group P3_221."]}, "run_times": {"this_property": ["r²SCAN DFPT Raman tensors and χ⁽²⁾ with their ground state (6 atoms, 3×3×3 k-mesh, 5×5×5 k-mesh for the density and further k-points of its own for the field's response): 11 s on 16 vCPUs (AMD EPYC).", "r²SCAN DFPT Γ-point phonons, permittivity and Born charges with their ground state (6 atoms, 5×5×5 k-mesh, further k-points of its own for the field's response): 10 s on 16 vCPUs (AMD EPYC).", "Together these used 5.6 vCPU-minutes."]}}